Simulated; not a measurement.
{"formula": "CuInS2", "space_group": "I-42d", "property": "the optical frequencies, with the atoms that move in each", "method": {"name": "lattice dynamics at Γ, starting from the crystal as relaxed in BEEF-vdW", "program": "VASP 6.6.1", "run_in": "BEEF-vdW", "as_run": ["VASP calculated the vibrations at Γ from displacements in BEEF-vdW, for the relaxed crystal."], "in_general": "The harmonic frequencies at the zone centre of the primitive cell are calculated in the ground state's own method and magnetic order, for a metal or an insulator. They leave out the longitudinal shift, anharmonicity and the rest of the zone, so they can't show that a crystal is stable. Against 15 or more crystals' measurements, r²SCAN's and HSE06's highest frequency was typically 2 or 3% off, more if soft. Our DFT code gives the force constants, or VASP the forces on displaced atoms, from which our own scripts take them. The scripts impose the crystal's symmetry and the acoustic sum rule, and find the modes."}, "notes": ["VASP calculated the vibrations at Γ from displacements in BEEF-vdW, for the relaxed crystal."], "structure": {"cell": {"a": 5.62, "c": 11.319}, "sites": [["Cu", "4a", 0, 0, 0], ["In", "4b", 0, 0, 0.5], ["S", "8d", 0.2238, 0.25, 0.125]], "relaxed_in": "BEEF-vdW", "starting_structure": "a measured one from the Crystallography Open Database"}, "values": {"lowest_optical_vibration_at_Γ_in_cm⁻¹": 65, "highest_vibration_at_Γ_without_the_longitudinal_shift_in_cm⁻¹": 295}, "notes_on_the_results": {"notes": ["Optical vibrations at Γ in cm⁻¹, each with the element that has the largest share of its kinetic energy: 65 (×2, 71% Cu), 71 (57% Cu), 82 (×2, 62% In), 83 (59% Cu), 123 (×2, 63% Cu), 143 (55% In), 203 (76% S), 214 (×2, 80% S), 252 (100% S), 260 (100% S), 268 (×2, 80% S), 287 (×2, 87% S), 290 (100% S), 294 (88% S), 295 (89% S).", "Each element's frequency in cm⁻¹, if one of its atoms moved in every primitive cell, all in step, with the other atoms held, as a root mean square over sites and directions: Cu 103, In 138 and S 248. The root mean square of all the frequencies at Γ, with the three acoustic ones as zero, is 195 cm⁻¹."]}, "run_times": {"this_calculation": ["VASP, BEEF-vdW forces in one displaced cell for Γ phonons, 7 runs (8 atoms, 600 k-points): 5.5 to 8.7 min each on 16 vCPUs, summing to 49 min."]}}